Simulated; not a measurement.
{"formula": "PrVO4", "space_group": "I4_1/amd", "property": "lattice thermal conductivity", "of": {"temperature_K": 600}, "method": {"name": "the phonons' Boltzmann equation with three-phonon, four-phonon and isotope scattering, and wave-like tunnelling between branches, on forces from r²SCAN", "program": "Our DFT code, phono3py 4.13 and FourPhonon 1.3, with our own scripts for the force constants", "known_error": "In our test of r²SCAN near 300 K on 7 crystals with such strongly damped phonons, it was typically a factor of 1.4 from the measured value, and mostly too low."}, "notes": ["The crystal is taken as perfectly ordered, and any mixing of its elements on one kind of site, as in a solid solution, would usually lower the conductivity, and greatly if their masses differ widely.", "The conductivity is a mean over directions, for the perfect lattice as it is at 0 K, whether or not that survives to this temperature.", "The force constants were fitted to the forces in 76 randomly displaced supercells, with Born charges found by perturbation theory in our DFT code with r²SCAN.", "The strongest bonds set the cubic forces' share, which says little of a loosely held atom.", "The carriers' medians are weighted by the heat that each mode carries, and that of the free path needn't be the product of the other two. These medians follow whichever modes still carry the heat, so more scattering can raise them.", "Branches are counted from the lowest at each wavevector.", "The phonons' mesh has 686 wavevectors, and a listed mode's share of the heat is that of all its equivalent wavevectors together. The modes nearest Γ also stand for the longer waves that the mesh misses, so their shares, and those of the lowest frequencies, depend on the mesh.", "Tunnelling between branches is in the conductivity, and is left out of the shares of the heat and of the medians.", "The 4f levels of Pr, which scatter phonons and hold heat in a real crystal, are left out.", "Wavevectors q are in the reciprocal axes of the conventional cell.", "Our tests of these vibrations against measurement had no crystal with a partly filled 4f shell in the core.", "The remaining notes are on the crystal's structure and ground state.", "Pr is calculated as trivalent, with its 4f electrons held in the core, so their moment and levels are left out. Its PAW file is pslibrary's, regenerated with an added f projector that was set by agreement with VASP.", "Pr's filled 4f level can really lie above the anions' bands, and narrow the gap greatly.", "The gap in r²SCAN is usually too narrow, unless a real 4f level lies inside it."], "caution": "Some of these results are doubtful; see the notes after them.", "values": {"conductivity_W_per_m_K": 4.6, "conductivity_by_axis_W_per_m_K": {"a": 4.1, "b": 4.1, "c": 5.5}, "isotopically_pure_conductivity_W_per_m_K": 4.6, "conductivity_in_100_nm_grains_W_per_m_K": 3.6, "conductivity_by_axis_within_one_100_nm_grain_W_per_m_K": {"a": 3.3, "b": 3.3, "c": 4.3}, "frequency_below_which_heat_is_carried_in_100_nm_grains_cm-1": {"50%": 70, "90%": 257}, "percent_of_heat_by_the_lowest_three_branches_in_100_nm_grains": 74, "lattice_thermal_diffusivity_mm2_per_s": 1.8, "isochoric_heat_capacity_MJ_per_m3_K": 2.54, "heat_carriers": {"median_free_path_nm": 21, "median_speed_km_per_s": 3.5, "median_lifetime_ps": 5.3, "percent_of_heat_capacity_that_carries_half_the_heat": 1.3}, "frequency_below_which_heat_is_carried_cm-1": {"50%": 62, "90%": 167}, "percent_of_heat_by_frequency_cm-1": {"0 to 50": 34, "50 to 100": 43, "100 to 150": 9, "150 to 200": 5, "200 to 250": 0, "250 to 300": 1, "300 to 350": 2, "over 350": 5}, "percent_of_heat_by_branch": {"1": 35, "2": 28, "3": 16, "4": 2, "5": 2, "6": 2, "7 to 36": 15}, "modes_that_carry_the_most_heat": [{"branch": 3, "at": "q = (1/7, 0, 1/7)", "equivalent_wavevectors": 8, "frequency_cm-1": 66, "speed_km_per_s": 6.9, "lifetime_ps": 6.9, "percent_of_heat": 3.5}, {"branch": 1, "at": "q = (1/7, 0, 1/7)", "equivalent_wavevectors": 8, "frequency_cm-1": 23, "speed_km_per_s": 2.7, "lifetime_ps": 38, "percent_of_heat": 2.9}, {"branch": 2, "at": "q = (1/7, 0, 0)", "equivalent_wavevectors": 4, "frequency_cm-1": 18, "speed_km_per_s": 2.8, "lifetime_ps": 65, "percent_of_heat": 2.9}, {"branch": 3, "at": "q = (1/7, 1/7, 1/7)", "equivalent_wavevectors": 8, "frequency_cm-1": 71, "speed_km_per_s": 6.4, "lifetime_ps": 6.9, "percent_of_heat": 2.6}, {"branch": 3, "at": "q = (1/7, 0, 0)", "equivalent_wavevectors": 4, "frequency_cm-1": 43, "speed_km_per_s": 6.5, "lifetime_ps": 10, "percent_of_heat": 2.3}, {"branch": 1, "at": "q = (2/7, 1/7, 1/7)", "equivalent_wavevectors": 16, "frequency_cm-1": 46, "speed_km_per_s": 4.3, "lifetime_ps": 8.0, "percent_of_heat": 2.2}, {"branch": 2, "at": "q = (1/7, 0, 1/7)", "equivalent_wavevectors": 8, "frequency_cm-1": 41, "speed_km_per_s": 4.3, "lifetime_ps": 11, "percent_of_heat": 2.1}, {"branch": 2, "at": "q = (2/7, 1/7, 0)", "equivalent_wavevectors": 8, "frequency_cm-1": 45, "speed_km_per_s": 5.7, "lifetime_ps": 8.1, "percent_of_heat": 2.0}], "heat_capacity_weighted_anharmonic_linewidth_percent_of_frequency": 4.1, "cubic_forces_at_classical_thermal_displacements_percent_of_harmonic": 20, "four_phonon_percent_of_heat_carrying_phonons_scattering": 14, "tunnelling_percent_of_conductivity": 9}, "structure": {"origin_choice": 2, "cell": {"a": 7.415, "c": 6.479}, "sites": [["Pr", "4a", 0, 0.75, 0.125], ["V", "4b", 0, 0.25, 0.375], ["O", "16h", 0, 0.0717, 0.2075]], "relaxed_in": "r²SCAN", "starting_structure": "a calculated one from the Materials Project"}, "ground_state": {"method": "r²SCAN", "program": "our DFT code", "energy_above_hull_meV_per_atom": 0, "magnetic_order_without_4f_moments": "none"}, "notes_on_the_results": {"notes": ["The conductivity would be 20% higher without four-phonon scattering, and 1% higher in the relaxation-time approximation.", "Our own correction for the longest sound waves, which phono3py's mesh samples poorly, gives 10% of the conductivity.", "The grains' walls are taken to scatter every phonon. The conductivity in grains includes 0.43 W/(m K) of tunnelling, which was calculated again with the walls' scattering added to the modes' widths. The values by axis within one grain include tunnelling.", "Tunnelling isn't calculated again for the mean values without four-phonon scattering and with one isotope of each element, but is held at 0.43 W/(m K).", "By the fitted force constants, the lowest optical mode at Γ is 83 cm⁻¹, moving the atoms mostly perpendicular to c, with 100% of its kinetic energy on O; and the lowest mode of the waves that double the cell, at the zone-boundary point q = (0, 0, 1), is 35 cm⁻¹, moving the atoms mostly perpendicular to c, with 60% of its kinetic energy on Pr, 21% on O and 18% on V. Under 40 cm⁻¹ the fit can be off by tens of cm⁻¹, and can hide a weak instability. A mode can be low because its atoms are heavy, so these shares needn't show which atom is held most loosely.", "At 600 K its phonons are strongly damped. Heat then also shifts their frequencies, which is left out, and can change the value by a third or more.", "A separate calculation of its harmonic spectrum, by frozen waves, found no imaginary mode at its own wavevectors.", "The remaining notes are on the crystal's structure and ground state.", "Learned potentials relaxed some other structures of this formula and put them higher, and DFT didn't calculate them, so one may still be lower."]}, "run_times": {"this_property": ["Drawing of randomly displaced supercells: 1 s on 4 vCPUs (Intel Xeon).", "Our DFT code, r²SCAN single point, 58 runs: from 13 s (36 atoms, 4 k-points) to 30 s (60 atoms, 4 k-points) on 4 vCPUs (AMD EPYC), summing to 21 min.", "Our DFT code, r²SCAN single point, 22 runs: from 8 s (48 atoms, 2×2×2 k-mesh) to 21 s (60 atoms, 2×2×2 k-mesh) on 16 vCPUs, summing to 4.9 min.", "Our DFT code, r²SCAN DFPT permittivity and Born charges with their ground state (12 atoms, 45 k-points): 78 s on 4 vCPUs (AMD EPYC).", "phono3py and FourPhonon, phonon Boltzmann transport with three-phonon scattering and randomly sampled four-phonon processes, after a fit of force constants to given forces (12 atoms, 686 three-phonon q-points): 3.0 min on 16 vCPUs (Intel Xeon).", "Together these used 3.6 vCPU-hours."]}}